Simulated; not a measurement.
{"formula": "Na2MnGaF7", "space_group": "P3_121", "property": "band gap", "method": {"name": "HSE06, without phonons or spin–orbit coupling", "program": "dft"}, "notes": ["Excitations within a partly filled d shell can absorb light far below this gap.", "The remaining notes are on the crystal's structure and ground state.", "r²SCAN+U can choose the wrong magnetic order, or give one to a crystal that really has none."], "caution": "The crystal's structure or ground state is in some doubt; see the notes after the results.", "structure": {"cell": {"a": 7.363, "c": 18.105}, "sites": [["Na", "3a", 0.1616, 0, "1/3"], ["Na", "3b", 0.137, 0, "5/6"], ["Na", "6c", 0.1026, 0.4943, 0.8354], ["Mn", "6c", 0.166, 0.5066, 0.3262], ["Ga", "3a", 0.6687, 0, "1/3"], ["Ga", "3b", 0.6849, 0, "5/6"], ["F", "6c", 0.0422, 0.6183, 0.9536], ["F", "6c", 0.0501, 0.2354, 0.0303], ["F", "6c", 0.0556, 0.205, 0.5501], ["F", "6c", 0.087, 0.7106, 0.5661], ["F", "6c", 0.1498, 0.5692, 0.2145], ["F", "6c", 0.1872, 0.5738, 0.6934], ["F", "6c", 0.2015, 0.4199, 0.4319]], "relaxed_in": "r²SCAN+U (U = 1.7 eV on Mn)", "starting_structure": "a measured one from the Crystallography Open Database"}, "values": {"band_gap_eV": 4.63, "gap_type": "indirect, but nearly direct", "valence_top_at": "L", "conduction_bottom_at": "Γ", "least_direct_gap_eV": 4.65, "least_direct_gap_at": "Γ", "sizes_of_the_largest_moments_within_atomic_spheres_μB": {"Mn": 4.24}}, "ground_state": {"method": "r²SCAN+U", "program": "dft", "energy_above_hull_meV_per_atom": 15, "band_gap_eV": 3.52, "magnetic_order": "antiferromagnetic"}, "notes_on_the_results": {"notes": ["The remaining notes are on the crystal's structure and ground state.", "In rougher runs, whose k-points may differ, another magnetic order lies only 1.6 meV per Mn above the one that is given, and has a gap in r²SCAN+U that is about 0.4 eV narrower."], "on_the_method": {"known_error": "We have no test on such salts of divalent manganese, and in our tests on ten ionic halides without moments, to which it gave 4 to 6 eV, HSE06 was 1.1 to 2.6 eV narrower than the measured band gap."}}, "run_times": {"this_property": ["HSE06 single point with band energies (66 atoms, 9 k-points, bands at 2 k-points, spin-polarised): 5.8 min on 32 vCPUs (Intel Xeon)."]}}